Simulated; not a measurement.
{"formula": "AgAlTe2", "space_group": "I-42d", "property": "dielectric response", "method": {"name": "r²SCAN perturbation theory for the field, and r²SCAN+rVV10 finite displacements for the vibrations, at 0 K", "program": "dft", "known_error": "In our tests against measurements, in r²SCAN, electronic permittivities over 5, in transition metals' compounds, were typically 16% too high (12 crystals), and static ones under 20 in those compounds were 13% off (10, mostly measured at room temperature)."}, "notes": ["The indices and the reflectance, at normal incidence, hold well below the gap and above the vibrations, and the polarisability is by Clausius and Mossotti's relation. A single permittivity is a mean over directions, and the single index and the reflectance follow from the mean electronic permittivity. The principal indices are listed lowest first, and the birefringence is their spread.", "Tensors have x along a and y in the plane of a and b, and a Born tensor is that of the atom at its site's listed position, with a row for each direction of the field.", "The listed frequencies are harmonic, at Γ and transverse, with each degenerate set given once. Stability away from Γ wasn't calculated.", "The static permittivity is for a cell that keeps its shape, so it leaves out any part from a piezoelectric strain.", "The values leave out spin–orbit coupling.", "The remaining notes are on the crystal's structure and ground state.", "r²SCAN+rVV10 puts Cu's and Ag's filled d levels too high, so such a compound's gap is typically 0.6 to 1.1 eV too narrow, and can close.", "With spin–orbit coupling a gap in r²SCAN+rVV10 is usually too narrow, so it needn't be nearer the real one than the gap without."], "structure": {"cell": {"a": 6.346, "c": 12.017}, "sites": [["Ag", "4a", 0, 0, 0], ["Al", "4b", 0, 0, 0.5], ["Te", "8d", 0.2708, 0.25, 0.125]], "relaxed_in": "r²SCAN+rVV10", "starting_structure": "a measured one from the Crystallography Open Database"}, "values": {"static_permittivity": 9.42, "electronic_permittivity": 7.62, "ionic_permittivity": 1.8, "refractive_index": 2.76, "principal_refractive_indices": [2.738, 2.771, 2.771], "birefringence": 0.032, "reflectance_below_the_gap": 0.219, "electronic_polarisability_Å3_per_formula_unit": 19.9, "static_permittivity_tensor": [[9.44, 0, 0], [0, 9.44, 0], [0, 0, 9.37]], "electronic_permittivity_tensor": [[7.68, 0, 0], [0, 7.68, 0], [0, 0, 7.5]], "born_charges_e": [{"site": "Ag", "mean": 1.06, "tensor": [[1.13, -0.07, 0], [0.07, 1.13, 0], [0, 0, 0.91]]}, {"site": "Al", "mean": 2.46, "tensor": [[2.4, -0.18, 0], [0.18, 2.4, 0], [0, 0, 2.57]]}, {"site": "Te", "mean": -1.76, "tensor": [[-1.61, 0, 0], [0, -1.93, 0.65], [0, 0.56, -1.74]]}], "infrared_active_frequencies_cm-1": [29, 56, 75, 120, 133, 136, 288, 294, 316], "permittivity_that_each_adds": [0.03, 0.0, 0.1, 0.2, 0.16, 0.1, 0.46, 0.34, 0.41], "other_optical_frequencies_cm-1": [56, 122, 130, 134, 149, 318], "highest_polar_longitudinal_frequency_cm-1": 333}, "ground_state": {"method": "r²SCAN+rVV10", "program": "dft", "energy_above_hull_meV_per_atom": 0, "magnetic_order": "none"}, "notes_on_the_results": {"notes": ["Of the 1.80 that the ions add to the mean permittivity, 0.46 comes from the vibration at 288 cm⁻¹ (kinetic energy 80% Al and 20% Te), 0.41 from that at 316 cm⁻¹ (91% Al) and 0.34 from that at 294 cm⁻¹ (84% Al and 16% Te). The lowest vibration that adds 0.1 or more is at 120 cm⁻¹ (50% Ag and 46% Te), and adds 0.20. The polar vibrations' mean frequency, weighted by what each adds and taken over inverse squares, is 173 cm⁻¹. That leaves out those under 75 cm⁻¹, which together add only 0.03.", "The lowest optical vibration's kinetic energy is 55% Ag and 43% Te, and the highest one's 94% Al."]}, "run_times": {"this_property": ["r²SCAN+rVV10 finite-difference Γ-point phonons with their ground state (8 atoms, 75 k-points): 3.0 min on 16 vCPUs (AMD EPYC).", "r²SCAN DFPT permittivity and Born charges with their ground state (8 atoms, 75 k-points, 768-point k-mesh for the field's response in a reduced basis): 4.2 min on 16 vCPUs (AMD EPYC).", "Together these used 1.9 vCPU-hours."]}}